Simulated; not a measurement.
{"material": "Pt(111) on ZrO₂(111) (baddeleyite structure)", "family": "metal films on oxides and halides", "design": {"metal": "Pt(111)", "substrate": "ZrO2(111)"}, "interface": "Pt(111) on ZrO₂(111) (baddeleyite structure)", "metal_structure": "fcc", "model": "A clean film on a clean face, at 0 K. It is strained to a common cell with at least six of its atoms to a layer, and never to a smaller one or a multiple of that, even where the two lattices match, so it usually meets the face at many different sites. The work of adhesion is the work to part them, or twice the metal's surface energy if that is less. The contact angle follows from it by the Young–Dupré equation.", "method": "r²SCAN+rVV10 with PAW at 450 eV, in the DFT code. The learned potential PET-MAD searched for the face's reconstruction and the film's placing, and DFT relaxed the lowest that it found, with the ceramic's lower half held and the film's outer layers rigid. There is no dipole correction. Each material's crystal and surface energy, and an insulator's band edges, were calculated once beforehand, and aren't among this design's timed runs.", "check_against_measurements": {"summary": "The work of adhesion was compared with published wetting, mostly read at second hand (Harding 1970, Ogino 1973, Li 1992, Gladkikh 2015, and others). Nearly all is of liquid drops, whose works were divided by 0.78, the median ratio of the liquids' measured tensions to the calculated surface energies. On 46 pairs, changes were 0.73 J/m² off, against 0.84 for predicting none, but changes of substrate alone were no better than predicting none, and Fe, Co and Ni on silica came out about 1 J/m² too low. So the least change is supported only for a change of metal. A single contact angle, fitted to all pairs, does better, at 0.60. Pairs that reacted in the laboratory were left out, though some are allowed here, such as Ti on MgO. The angle was not scored, and the height and the barrier are unchecked. Three pairs that were found later, on Y₂O₃ and BaTiO₃, were missed by 0.4 to 0.6 J/m², and leave those figures nearly as they are. Only 16 of the listed crystals were compared, so the rest are unchecked, as are films of Sb, Bi and compounds.", "properties": {"work of adhesion": {"bar": "missed, with an error in a change of 0.73 J/m² where at most 0.45 was allowed, and 73% of signs right where 80% were needed", "least_change_taken_as_resolved": "0.8 J/m²"}}, "failed": {"a work of adhesion's change between two substrates": "an error in a change of 0.68 J/m², against a bar of 0.45 and 0.60 for predicting no change"}}, "work_of_adhesion_J_per_m2": 1.22, "work_to_part_J_per_m2": 1.22, "work_to_part_before_sides_relax_J_per_m2": 1.66, "work_to_part_by_PET_MAD_J_per_m2": 0.75, "given_back_as_sides_relax_J_per_m2": {"film": 0.15, "ceramic": 0.3}, "contact_angle_degrees": 115, "metal_surface_energy_J_per_m2": 2.1, "ceramic_surface_energy_mean_of_both_faces_J_per_m2": 1.57, "first_layer_above_highest_ceramic_atom_angstrom": 1.86, "first_layer_to_nearest_ceramic_atom": {"Pt–O": {"least_angstrom": 2.0, "mean_angstrom": 2.61, "film_atoms": 15, "film_atoms_near_the_least": 6, "near_means_within_angstrom": 0.35}, "Pt–Zr": {"least_angstrom": 2.94, "mean_angstrom": 3.18, "film_atoms": 15, "film_atoms_near_the_least": 10, "near_means_within_angstrom": 0.35}}, "in_the_top_angstrom_of_a_cell_of_the_bare_face": "4 O and 1 Zr", "area_angstrom2": 98.8, "film_principal_strains": [0.0504, -0.06], "angle_as_laid_between_film_shortest_in_plane_bond_and_face_shortest_repeat_degrees": 27.6, "k_mesh": [4, 2, 1], "electron_barrier_with_HSE06_edges_eV": 2.12, "ceramic_HSE06_gap_on_its_mesh_eV": 5.23, "barrier_range_over_the_middle_atoms_eV": 0.91, "barrier_definition": "The bulk's HSE06 conduction edge, lined up on the electrostatic potential at the slab's middle atoms, less the slab's r²SCAN+rVV10 Fermi level. The range is the span of those atoms' line-ups. That span is between single sites of a thin, relaxed slab, and isn't the mean's error. In 173 test designs the innermost atoms alone moved the mean by at most about 0.25 eV.", "bulk_HSE06_and_r2SCAN_edges_seconds_on_16_CPUs": 103, "crystals": ["ZrO₂ is indexed in P21/c, with a = 5.131 Å, b = 5.232 Å, c = 5.290 Å, β = 99.2°, as DFT relaxed it."], "structure_relaxed_by_PET_MAD": {"cell_angstrom": [[-3.144, 6.743, 0.0], [-11.512, -6.743, 0.0], [0.0, 0.0, 27.574]], "elements": ["O", "O", "O", "O", "O", "O", "O", "O", "Zr", "Zr", "Zr", "Zr", "Zr", "Zr", "Zr", "Zr", "O", "O", "O", "O", "O", "O", "O", "O", "O", "O", "O", "O", "O", "O", "O", "O", "Zr", "Zr", "Zr", "Zr", "Zr", "Zr", "Zr", "Zr", "O", "O", "O", "O", "O", "O", "O", "O", "O", "O", "O", "O", "O", "O", "O", "O", "Zr", "Zr", "Zr", "Zr", "Zr", "Zr", "Zr", "Zr", "O", "O", "O", "O", "O", "O", "O", "O", "Pt", "Pt", "Pt", "Pt", "Pt", "Pt", "Pt", "Pt", "Pt", "Pt", "Pt", "Pt", "Pt", "Pt", "Pt", "Pt", "Pt", "Pt", "Pt", "Pt", "Pt", "Pt", "Pt", "Pt", "Pt", "Pt", "Pt", "Pt", "Pt", "Pt", "Pt", "Pt", "Pt", "Pt", "Pt", "Pt", "Pt", "Pt", "Pt", "Pt", "Pt", "Pt", "Pt", "Pt", "Pt", "Pt", "Pt", "Pt", "Pt", "Pt", "Pt", "Pt", "Pt", "Pt", "Pt", "Pt", "Pt", "Pt", "Pt", "Pt"], "positions_angstrom": [[-4.007, 3.567, 5.5], [-8.192, -3.177, 5.5], [-8.403, 2.902, 5.769], [-12.588, -3.841, 5.769], [-3.177, -1.284, 5.839], [-10.505, -1.284, 5.839], [-6.686, -0.474, 6.024], [-14.014, -0.474, 6.024], [-4.341, 5.273, 6.437], [-8.526, -1.471, 6.437], [-4.935, -1.862, 6.503], [-12.264, -1.862, 6.503], [-2.982, 2.312, 6.693], [-10.31, 2.312, 6.693], [-6.967, 1.599, 6.773], [-11.151, -5.144, 6.773], [-1.545, 0.697, 7.093], [-8.874, 0.697, 7.093], [-4.898, 1.574, 7.156], [-9.082, -5.169, 7.156], [-2.702, 4.116, 7.619], [-6.886, -2.627, 7.619], [-7.02, 3.471, 7.751], [-11.204, -3.272, 7.751], [-4.719, -0.917, 8.326], [-12.047, -0.917, 8.326], [-4.878, 5.175, 8.499], [-9.062, -1.568, 8.499], [-6.898, 0.945, 8.73], [-11.082, -5.798, 8.73], [-2.964, 1.859, 8.908], [-10.292, 1.859, 8.908], [-4.876, 0.882, 9.282], [-12.204, 0.882, 9.282], [-1.451, 0.402, 9.359], [-8.779, 0.402, 9.359], [-6.757, 4.445, 9.516], [-10.941, -2.299, 9.516], [-3.289, 3.977, 9.639], [-7.466, -2.776, 9.638], [-5.185, 2.994, 9.98], [-9.35, -3.735, 9.987], [-5.48, -2.821, 10.207], [-12.791, -2.893, 10.164], [-3.298, -0.37, 10.404], [-10.642, -0.341, 10.387], [-3.463, 5.786, 10.542], [-7.692, -0.973, 10.563], [-1.179, 1.339, 11.234], [-8.431, 1.396, 11.18], [-5.448, 0.739, 11.288], [-12.804, 0.807, 11.294], [-3.28, 3.286, 11.688], [-7.451, -3.452, 11.727], [-6.696, 4.075, 11.823], [-10.834, -2.604, 11.788], [-8.585, 3.148, 12.244], [-12.764, -3.532, 12.2], [-5.159, 2.635, 12.143], [-9.351, -4.062, 12.173], [-0.036, -0.063, 12.392], [-7.346, -0.089, 12.376], [-3.852, -0.543, 12.457], [-11.237, -0.506, 12.418], [-5.726, -1.436, 12.772], [-13.073, -1.422, 12.552], [-1.822, -0.891, 12.978], [-9.198, -0.575, 13.036], [-6.938, 1.802, 13.16], [-11.197, -4.788, 13.128], [-4.013, 1.315, 13.279], [-11.405, 1.291, 13.298], [-14.105, 2.462, 15.176], [-16.569, 3.715, 15.094], [-11.804, 3.811, 15.118], [-14.394, 5.17, 15.217], [-13.816, -0.327, 15.284], [-9.532, 5.261, 15.12], [-12.086, 6.525, 15.116], [-11.526, 1.15, 15.314], [-7.134, 6.46, 15.43], [-9.828, 8.02, 15.198], [-9.286, 2.564, 15.135], [-4.818, 7.756, 15.398], [-7.32, 9.103, 15.07], [-7.003, 3.892, 15.289], [-4.575, 5.046, 14.922], [-13.11, 1.1, 17.548], [-15.728, 2.471, 17.583], [-10.843, 2.49, 17.563], [-13.416, 3.779, 17.471], [-16.018, 5.13, 17.566], [-8.577, 3.878, 17.553], [-11.134, 5.191, 17.47], [-13.704, 6.501, 17.543], [-6.22, 5.175, 17.59], [-8.896, 6.596, 17.498], [-11.45, 7.882, 17.463], [-3.898, 6.49, 17.588], [-6.547, 7.924, 17.616], [-9.139, 9.249, 17.548], [-6.89, 10.597, 17.219], [-12.177, -0.175, 19.807], [-14.76, 1.173, 19.807], [-9.875, 1.173, 19.807], [-12.458, 2.522, 19.807], [-15.04, 3.871, 19.807], [-7.572, 2.522, 19.807], [-10.155, 3.871, 19.807], [-12.738, 5.219, 19.807], [-5.27, 3.871, 19.807], [-7.853, 5.219, 19.807], [-10.436, 6.568, 19.807], [-2.967, 5.219, 19.807], [-5.55, 6.568, 19.807], [-8.133, 7.917, 19.807], [-5.831, 9.266, 19.807], [-14.086, 2.522, 22.074], [-16.669, 3.871, 22.074], [-11.784, 3.871, 22.074], [-14.367, 5.219, 22.074], [-13.806, -0.175, 22.074], [-9.481, 5.219, 22.074], [-12.064, 6.568, 22.074], [-11.503, 1.173, 22.074], [-7.179, 6.568, 22.074], [-9.762, 7.917, 22.074], [-9.201, 2.522, 22.074], [-4.876, 7.917, 22.074], [-7.459, 9.266, 22.074], [-6.898, 3.871, 22.074], [-4.596, 5.219, 22.074]]}, "structure_relaxed_by_DFT": {"cell_angstrom": [[-3.144, 6.743, 0.0], [-11.512, -6.743, 0.0], [0.0, 0.0, 27.574]], "elements": ["O", "O", "O", "O", "O", "O", "O", "O", "Zr", "Zr", "Zr", "Zr", "Zr", "Zr", "Zr", "Zr", "O", "O", "O", "O", "O", "O", "O", "O", "O", "O", "O", "O", "O", "O", "O", "O", "Zr", "Zr", "Zr", "Zr", "Zr", "Zr", "Zr", "Zr", "O", "O", "O", "O", "O", "O", "O", "O", "O", "O", "O", "O", "O", "O", "O", "O", "Zr", "Zr", "Zr", "Zr", "Zr", "Zr", "Zr", "Zr", "O", "O", "O", "O", "O", "O", "O", "O", "Pt", "Pt", "Pt", "Pt", "Pt", "Pt", "Pt", "Pt", "Pt", "Pt", "Pt", "Pt", "Pt", "Pt", "Pt", "Pt", "Pt", "Pt", "Pt", "Pt", "Pt", "Pt", "Pt", "Pt", "Pt", "Pt", "Pt", "Pt", "Pt", "Pt", "Pt", "Pt", "Pt", "Pt", "Pt", "Pt", "Pt", "Pt", "Pt", "Pt", "Pt", "Pt", "Pt", "Pt", "Pt", "Pt", "Pt", "Pt", "Pt", "Pt", "Pt", "Pt", "Pt", "Pt", "Pt", "Pt", "Pt", "Pt", "Pt", "Pt"], "positions_angstrom": [[-4.007, 3.567, 5.5], [-8.192, -3.177, 5.5], [-8.403, 2.902, 5.769], [-12.588, -3.841, 5.769], [-3.177, -1.284, 5.839], [-10.505, -1.284, 5.839], [-6.686, -0.474, 6.024], [-14.014, -0.474, 6.024], [-4.341, 5.273, 6.437], [-8.526, -1.471, 6.437], [-4.935, -1.862, 6.503], [-12.264, -1.862, 6.503], [-2.982, 2.312, 6.693], [-10.31, 2.312, 6.693], [-6.967, 1.599, 6.773], [-11.151, -5.144, 6.773], [-1.545, 0.697, 7.093], [-8.874, 0.697, 7.093], [-4.898, 1.574, 7.156], [-9.082, -5.169, 7.156], [-2.702, 4.116, 7.619], [-6.886, -2.627, 7.619], [-7.02, 3.471, 7.751], [-11.204, -3.272, 7.751], [-4.719, -0.917, 8.326], [-12.047, -0.917, 8.326], [-4.878, 5.175, 8.499], [-9.062, -1.568, 8.499], [-6.898, 0.945, 8.73], [-11.082, -5.798, 8.73], [-2.964, 1.859, 8.908], [-10.292, 1.859, 8.908], [-4.876, 0.882, 9.282], [-12.204, 0.882, 9.282], [-1.451, 0.402, 9.359], [-8.779, 0.402, 9.359], [-6.757, 4.445, 9.516], [-10.941, -2.299, 9.516], [-3.284, 3.977, 9.64], [-7.458, -2.781, 9.641], [-5.19, 2.991, 9.98], [-9.35, -3.732, 9.988], [-5.478, -2.804, 10.207], [-12.794, -2.891, 10.149], [-3.293, -0.37, 10.396], [-10.639, -0.336, 10.372], [-3.472, 5.779, 10.543], [-7.698, -0.986, 10.565], [-1.185, 1.34, 11.221], [-8.413, 1.404, 11.157], [-5.446, 0.719, 11.274], [-12.814, 0.8, 11.27], [-3.282, 3.267, 11.686], [-7.438, -3.492, 11.729], [-6.689, 4.082, 11.821], [-10.836, -2.604, 11.771], [-8.574, 3.138, 12.26], [-12.772, -3.535, 12.2], [-5.156, 2.626, 12.131], [-9.342, -4.06, 12.181], [-0.02, -0.053, 12.385], [-7.344, -0.087, 12.365], [-3.844, -0.553, 12.446], [-11.238, -0.53, 12.388], [-5.736, -1.442, 12.783], [-13.087, -1.432, 12.527], [-1.826, -0.868, 12.965], [-9.212, -0.522, 12.989], [-6.921, 1.796, 13.133], [-11.2, -4.779, 13.114], [-4.041, 1.293, 13.268], [-11.51, 1.226, 13.294], [-14.106, 2.446, 15.169], [-16.568, 3.703, 15.04], [-11.814, 3.808, 15.041], [-14.388, 5.153, 15.178], [-13.822, -0.344, 15.234], [-9.522, 5.25, 15.089], [-12.105, 6.532, 15.089], [-11.523, 1.137, 15.292], [-7.119, 6.444, 15.381], [-9.839, 8.005, 15.186], [-9.304, 2.572, 15.052], [-4.829, 7.759, 15.34], [-7.334, 9.109, 15.044], [-7.021, 3.874, 15.233], [-4.602, 5.046, 14.909], [-13.144, 1.117, 17.498], [-15.742, 2.492, 17.516], [-10.856, 2.519, 17.491], [-13.416, 3.804, 17.425], [-16.036, 5.139, 17.489], [-8.594, 3.9, 17.481], [-11.154, 5.212, 17.406], [-13.724, 6.522, 17.491], [-6.235, 5.198, 17.529], [-8.909, 6.61, 17.441], [-11.473, 7.917, 17.411], [-3.922, 6.496, 17.509], [-6.558, 7.941, 17.542], [-9.152, 9.273, 17.484], [-6.894, 10.602, 17.194], [-12.196, -0.147, 19.728], [-14.779, 1.202, 19.728], [-9.893, 1.202, 19.728], [-12.476, 2.551, 19.728], [-15.059, 3.9, 19.728], [-7.591, 2.551, 19.728], [-10.174, 3.9, 19.728], [-12.757, 5.248, 19.728], [-5.288, 3.9, 19.728], [-7.871, 5.248, 19.728], [-10.454, 6.597, 19.728], [-2.986, 5.248, 19.728], [-5.569, 6.597, 19.728], [-8.152, 7.946, 19.728], [-5.849, 9.294, 19.728], [-14.105, 2.551, 21.995], [-16.688, 3.9, 21.995], [-11.802, 3.9, 21.995], [-14.385, 5.248, 21.995], [-13.824, -0.147, 21.995], [-9.5, 5.248, 21.995], [-12.083, 6.597, 21.995], [-11.522, 1.202, 21.995], [-7.197, 6.597, 21.995], [-9.78, 7.946, 21.995], [-9.219, 2.551, 21.995], [-4.895, 7.946, 21.995], [-7.478, 9.294, 21.995], [-6.917, 3.9, 21.995], [-4.614, 5.248, 21.995]]}, "run_times": ["search of a film's placings with PET-MAD (132 atoms): 129 s on 16 vCPUs (AMD EPYC).", "r²SCAN+rVV10 relaxation of a slab, 5 runs (60 to 132 atoms): 91 to 433 s each on 16 vCPUs (AMD EPYC).", "r²SCAN+rVV10 levels of a slab (132 atoms): 139 s on 16 vCPUs (AMD EPYC)."]}